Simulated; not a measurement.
{"formula": "LaMg2Ag2In2", "space_group": "R-3m", "property": "electric field gradients and quadrupole couplings", "method": {"name": "r²SCAN", "program": "dft", "known_error": "In our tests on 74 crystals, 83 quadrupole couplings of various elements lay typically 10% from the measured ones, and within 25% four times in five, though small ones can be far off."}, "notes": ["The gradients are for atoms at rest. Vzz is the tensor's principal value of largest size. A coupling is the size of eQVzz/h, for the isotope's tabulated quadrupole moment Q (Stone, IAEA, INDC(NDS)-0833, 2021).", "Spin–orbit coupling is left out, which can move the gradients at and beside In. In our tests it moved some heavy elements' by next to nothing, and Bi's in Bi₂Se₃ by over half."], "caution": "Some of these results are doubtful; see the notes after them.", "structure": {"cell": {"a": 4.694, "c": 25.881}, "sites": [["La", "3a", 0, 0, 0], ["Mg", "6c", 0, 0, 0.1384], ["Ag", "6c", 0, 0, 0.4402], ["In", "6c", 0, 0, 0.2572]], "relaxed_in": "r²SCAN", "starting_structure": "a calculated one from the Alexandria database"}, "values": {"sites": {"La": {"Vzz_1e21_V_per_m2": 0.24, "asymmetry": 0.0, "isotope": "139La", "quadrupole_coupling_size_MHz": 1.21, "highest_NQR_line_MHz": 0.259}, "Mg": {"Vzz_1e21_V_per_m2": 0.27, "asymmetry": 0.0, "isotope": "25Mg", "quadrupole_coupling_size_MHz": 1.29, "highest_NQR_line_MHz": 0.388}, "Ag": {"Vzz_1e21_V_per_m2": 3.14, "asymmetry": 0.0}, "In": {"Vzz_1e21_V_per_m2": 0.27, "asymmetry": 0.0, "Vzz_axis": "along c (towards a neighbouring Mg)", "isotope": "115In", "quadrupole_coupling_size_MHz": 5.0, "highest_NQR_line_MHz": 0.834}}}, "ground_state": {"method": "r²SCAN", "program": "dft", "energy_above_hull_meV_per_atom": 72, "magnetic_order": "none"}, "notes_on_the_results": {"notes": ["At In, a coarser mesh of k-points changes the gradient by 15%.", "By Löwdin's projections, In's p orbital along the axis of Vzz holds 1.05 electrons, and the two across it 1.00 each on average. These counts move charge from anions to cations, so they compare only between sites with like neighbours, and to about 0.03 electron. In our tests an imbalance of under 0.2 electron followed the gradient poorly.", "At La, Mg and Ag, a coarser mesh of k-points may change the gradient by up to a quarter, or by 0.04 × 10²¹ V/m² where it is small."]}, "run_times": {"this_property": ["r²SCAN single point with electric field gradients (7 atoms, 2,916 k-points): 19 s on 16 vCPUs (Intel Xeon).", "r²SCAN single point with electric field gradients (7 atoms, 1,323 k-points): 31 s on 4 vCPUs (Intel Xeon).", "r²SCAN single point (7 atoms, 578 k-points): 27 s on 4 vCPUs (Intel Xeon).", "Together these used 8.9 vCPU-minutes."]}}